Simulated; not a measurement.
{"formula": "V3AlB4", "space_group": "Pmmm", "property": "plasma frequency and Fermi velocity", "method": {"name": "r²SCAN", "program": "The DFT code and BoltzTraP2 26.3.1", "known_error": "In our tests on 28 metals, its plasma frequencies missed the measured ones by 13% in the median and were mostly too high, most of all in the magnets Fe and FeSn, at 1.7 and 2.6 times the measured."}, "notes": ["BoltzTraP2 interpolated the bands from 456 irreducible k-points. The sums over the Fermi surface are at 300 K, without spin–orbit coupling. The plasma frequency is Drude's, unscreened. All electrons are taken to have one mean free path λ, which isn't calculated. Correlations that make electrons heavier are left out.", "These are the figures of the magnetic order that is given, and can change much with that order."], "caution": "The crystal's structure or ground state is in some doubt; see the notes after the results.", "structure": {"cell": {"a": 2.966, "b": 3.049, "c": 8.16}, "sites": [["V", "1a", 0, 0, 0], ["V", "2s", 0.5, 0, 0.2984], ["Al", "1g", 0, 0.5, 0.5], ["B", "2r", 0, 0.5, 0.2189], ["B", "2t", 0.5, 0.5, 0.1069]], "relaxed_in": "r²SCAN", "starting_structure": "a calculated one from the Open Quantum Materials Database"}, "values": {"plasma_frequency_eV": 3.69, "rms_fermi_velocity_1e5_m_per_s": 3.31, "resistivity_times_mean_free_path_1e-16_ohm_m2": 13.2, "lowest_plasma_frequency_eV": 2.52, "highest_plasma_frequency_eV": 4.32, "resistivity_times_mean_free_path_along_best_axis_1e-16_ohm_m2": 10.3, "resistivity_times_mean_free_path_along_worst_axis_1e-16_ohm_m2": 26.2, "spin_polarisation_of_current_percent": -26}, "ground_state": {"method": "r²SCAN", "program": "dft", "energy_above_hull_meV_per_atom": 53, "magnetic_order": "ferromagnetic"}, "notes_on_the_results": {"notes": ["The plasma frequency is 4.32 eV along b, 3.98 along a and 2.52 along c, with a root mean square of 3.69.", "The resistivity times λ is 10.3 × 10⁻¹⁶ Ω m² along b, 10.9 along a and 26.2 along c, with a harmonic mean of 13.2.", "The mean plasma frequency is 2.25 eV for the majority spin and 2.93 eV for the minority spin, which add in squares. In these sums the two spins have 0.13 and 0.31 states per eV and atom, with root-mean-square velocities of 3.67 and 3.14 × 10⁵ m/s. With one relaxation time, the current's spin polarisation is 26%, in favour of the minority spin.", "The remaining notes are on the crystal's structure and ground state.", "DFT often gives a metal weak moments that the real one lacks, so this one's may not be real."]}, "run_times": {"this_property": ["r²SCAN single point with band energies, 3 runs (8 atoms, 1,152 k-points, spin-polarised): from 13 s (bands at 180 k-points) to 14 s (bands at 320 k-points) on 16 vCPUs (AMD EPYC), summing to 41 s.", "BoltzTraP2, band interpolation and Boltzmann transport, 2 runs (8 atoms, 8 bands): 5 s (180 irreducible k-points) and 5 s (456 irreducible k-points) on 4 vCPUs (AMD EPYC).", "Together these used 12 vCPU-minutes."]}}